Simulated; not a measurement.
{"formula": "Nb2NiB3", "space_group": "Fmmm", "property": "optical response and colour of a metal", "method": {"name": "r²SCAN", "program": "dft", "known_error": "In our tests on 21 metals, its reflectance near 633 nm missed the measured one by 4 percentage points in the median, but by 19 to 28 in copper, TiN and AuAl₂, and in an earlier test by 38 in VN."}, "notes": ["The spectrum is that of independent particles, without local fields or spin–orbit coupling. The free electrons' damping isn't calculated, but taken as 0.1 eV. The transitions between bands are smeared by 0.1 eV, and their lifetimes, which would smooth peaks and dips, are left out.", "A reflectance is a flat surface's at normal incidence, and the colour is that of its mirror reflection in daylight. They and ε are means over polarisations. The film is free-standing and has that mean ε, and the sunlight is AM1.5G. The sphere is far smaller than the wavelength, and a value for a range is a mean over photon energy.", "The lowest plasmon is taken as the first energy at which ε₁ rises through zero with an ε₂ under 2, or under 5 if that zero is sharp. The strongest peak of energy loss can lie far higher. Over 8 eV ε₁ often grazes zero, so the plasmon can be many eV wide, and another zero could have counted. Its energy hasn't been tested against measurement."], "structure": {"cell": {"a": 6.556, "b": 6.677, "c": 11.324}, "sites": [["Nb", "8f", 0.25, 0.25, 0.25], ["Nb", "8h", 0, 0.2417, 0], ["Ni", "8i", 0, 0, 0.3325], ["B", "8i", 0, 0, 0.1577], ["B", "16n", 0.2366, 0, 0.0792]], "relaxed_in": "r²SCAN", "starting_structure": "a calculated one from the Alexandria database"}, "values": {"unscreened_plasma_energy_of_free_electrons_eV": 3.11, "least_unscreened_plasma_energy_over_polarisations_eV": 2.88, "polarisation_of_plasmon_and_onset": "along b", "lowest_plasmon_eV": 20.77, "interband_onset_eV": null, "reflectance_percent": {"450 nm": 49, "550 nm": 50, "633 nm": 50, "650 nm": 50}, "permittivity_at_633_nm": {"ε1": 7.7, "ε2": 21}, "interband_ε2": {"0.5 eV": 74, "0.75 eV": 49, "1 eV": 28, "1.25 eV": 27, "1.5 eV": 21, "2 eV": 20, "3 eV": 18, "5 eV": 12}, "colour_CIELAB": {"L*": 76, "a*": 0, "b*": 1, "C*": 1}, "sunlight_absorbed_by_an_opaque_piece_percent": 46, "daylight_through_a_10_nm_film_percent": 22, "width_of_hyperbolic_range_eV": 0.0, "absorption_of_a_small_sphere_in_water_um2_per_um3": {"400 to 700 nm": 11, "700 to 1350 nm": 5.3}, "mean_interband_ε2_from_800_to_2500_nm": 36}, "ground_state": {"method": "r²SCAN", "program": "dft", "energy_above_hull_meV_per_atom": 59, "magnetic_order": "none"}, "notes_on_the_results": {"notes": ["The free electrons' plasma energy is 3.11 eV (2.9 along a, 3.5 along b and 3.0 along c). The plasmon is given for light polarised along b, where the crystal conducts best. That polarisation's ε₁ first rises through zero at 1.26 eV, but with an ε₂ of 22 that is too damped to count as a plasmon. The lowest zero that is sharp, or has little loss, is the plasmon at 20.77 eV.", "For light polarised along b, the ε₂ of the transitions between bands is already over 1 at 0.3 eV, the lowest energy that is looked at, so no onset is given. A clear window, in which it stays under 1 just above the plasmon, is looked for only where the plasmon lies under 5 eV.", "At 633 nm, depending on the polarisation, it reflects 50% along a, 47% along b and 55% along c, a contrast of 8 points.", "The absorption of a small sphere of it in water has no strong, clear peak between 0.5 and 5 eV, but rises to 43 μm² per μm³ by 5 eV. The sphere's plasmon needs ε₁ near −3.5 and a small ε₂.", "From 4.12 eV to 5.24 eV, ε₁ is negative for one polarisation and positive for another, and that is the widest of several such stretches. But to count as hyperbolic it has to be larger in size than ε₂ in both, and no such range is 0.05 eV wide. Within that stretch it comes nearest at 4.49 eV, where ε is 0.31 + 14i along a, −1.7 + 14i along b and 2.0 + 16i along c."]}, "run_times": {"this_property": ["r²SCAN single point with independent-particle optics (12 atoms, 512 k-points, 126 bands, k·p interpolation between the k-points): 2.1 min on 4 vCPUs (AMD EPYC)."]}}